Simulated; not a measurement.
{"formula": "Pb2ZrTiO6", "space_group": "P4mm", "property": "point defect", "of": {"defect": "Tl on Pb's site"}, "method": {"name": "r²SCAN supercell at one k-point, searched from several starting structures in PBEsol, corrected for its size, and set against HSE06's band edges", "program": "VASP 6.6.1, with our DFT code for the band edges and the permittivity, and pydefect 0.10.1 for the correction", "known_error": "Twenty-four acceptors' levels were 0.26 eV from measured ones on average, and mostly too deep; formation energies were 0.5 eV off for Schottky and Frenkel pairs, nearly all in halides, and a like calculation of neutral oxygen vacancies was 0.8 eV off."}, "notes": ["Charges from +1 to −1 were calculated, in a supercell of 80 atoms whose images lie 11.3 Å apart. There, at one mean-value k-point, away from Γ, VASP relaxed seven defect structures with PBEsol, and then, with r²SCAN, the best at each charge that the defect held. A relaxation stops, often at its first step in the second functional, once it is predicted to gain under 4 meV more in the first or 8 meV in the second, and that gain is counted. One that runs out of steps may have up to 50 meV left. The size correction (after Kumagai and Oba) uses a static permittivity of 20 to 161 by axis.", "Spin–orbit coupling is left out, and could move a level in the 6p shell of Tl by half an eV or more, though hardly one in its 6s shell.", "Only the nearest neighbours are listed, so longer bonds may be left out. In such a compound of Pb and Ti, HSE06's gap may be too wide as well as too narrow, and the levels' depths err with it. The edges' error also passes into the formation energies of charged states, and of those with a shallow or localised carrier.", "The remaining notes are on the crystal's structure and ground state.", "The gap in r²SCAN is typically 20 to 30% too narrow, by our tests.", "With spin–orbit coupling a gap in r²SCAN is usually too narrow, so it needn't be nearer the real one than the gap without."], "structure": {"cell": {"a": 5.646, "c": 4.324}, "sites": [["Pb", "2c", 0.5, 0, 0], ["Zr", "1a", 0, 0, 0.4384], ["Ti", "1b", 0.5, 0.5, 0.4486], ["O", "1a", 0, 0, 0.8948], ["O", "1b", 0.5, 0.5, 0.8516], ["O", "4d", 0.2584, 0.2584, 0.3537]], "relaxed_in": "r²SCAN", "starting_structure": "a calculated one from the Materials Project"}, "values": {"host_band_gap_eV": 3.47, "stable_charges": [1, -1], "transition_levels": [{"charges": "+1/-1", "above_valence_band_eV": 0.85, "below_conduction_band_eV": 2.62}], "formation_energy_with_fermi_level_at_valence_band_top_eV": {"+1": 0.1, "-1": 1.79}, "formation_energy_with_fermi_level_in_mid_gap_eV": 0.06, "growth_for_these_energies": {"favours_the_defect": "most", "chemical_potentials_from_elements_at_0_K_eV": {"Tl": -0.57, "Pb": -1.4}, "in_equilibrium_with": ["the phases into which the crystal would decompose, in its place", "O₂ gas at 1000 K and 1 bar", "solid ZrO₂ from the Materials Project", "solid Tl₂TiO₃ from the Materials Project"]}}, "ground_state": {"method": "r²SCAN", "program": "our DFT code", "energy_above_hull_meV_per_atom": 21, "magnetic_order": "none"}, "notes_on_the_results": {"notes": ["Aligned by the mean electrostatic potential, HSE06's valence-band top lies 0.41 eV below r²SCAN's, and its conduction-band bottom 0.27 eV above r²SCAN's, whose gap is 2.79 eV with the supercell's settings. These values leave out spin–orbit coupling, which narrows the ground state's gap by 0.18 eV. Unless it is said below, a deep level stays put while those edges move, so its depth changes by that edge's shift.", "The level (+1/−1) takes more than one electron at once (negative U), and there the charge 0 lies 0.14 eV higher with its hole self-trapped (and its self-interaction taken out).", "At a charge of −1, it has 12 O at 2.80 to 3.22 Å, where Pb had 8 O at 2.52 to 2.90 Å, and lies 0.3 Å off the site. At a charge of +1, it has 8 O at 2.30 to 2.61 Å, where Pb had 8 O at 2.52 to 2.90 Å.", "These energies put the crystal 21 meV per atom above its competing phases of other formulas, which is within the functional's error, so it is taken as level with them, which narrows the chemical potentials' range or fixes them.", "The following capture's numbers are only for information, and aren't settled, since one of its two states is never stable. At a charge of 0 the defect can capture an electron from the conduction-band bottom, which frees 2.76 eV. The atoms then move, by 4.7 amu^½ Å in mass-weighted distance, and give 0.90 eV to phonons, so the emission peaks at 1.87 eV. Of that relaxation, 0.30 eV is the correction for the cell's size, mostly for the ions' polarisation beyond it. The motion and its forces are only those within the cell. By the forces that set off that motion, the phonons' mean energy is 45 meV, and so the Huang–Rhys factor is 20. That makes the band 0.47 eV wide at half its height in the cold, and 0.56 eV at 300 K. The two states' parabolas cross 0.97 eV up, which is the classical barrier to capture without light. Any error in HSE06's gap passes into these energies. This capture is at the level (0/−1), 0.71 eV above the valence-band top and 2.76 eV below the conduction-band bottom. That isn't among the levels above, since the state at a charge of 0 misses being stable by 0.14 eV where it comes nearest. In that state the hole traps itself. 45% of its orbital is on one Tl, with 14% in all on two O nearby. The Tl's 8 bonds to O, of 2.80 to 2.93 Å, change by between −0.25 and +0.02 Å. The Tl moves 0.28 Å relative to those neighbours.", "With the Fermi level at the valence-band top, the formation energy is 1.08 eV at a charge of 0. By these runs that charge is never stable.", "O₂ is taken as no richer than at 1000 K and 1 bar, and all else is at 0 K. With the Fermi level less than 1.68 eV below the conduction-band bottom its energy is below zero, so it would form until it had pushed the Fermi level back."]}, "run_times": {"this_property": ["Our DFT code, r²SCAN single point (10 atoms, 72 k-points): 4 s on 4 vCPUs (AMD EPYC 9R45).", "Our DFT code, HSE06 single point with band energies (10 atoms, 64 k-points, bands at 2 k-points): 24 s on 16 vCPUs (Intel Xeon 6975P-C).", "Our DFT code, r²SCAN single point with band energies (10 atoms, 175 k-points, bands at 4 k-points): 6 s on 4 vCPUs (AMD EPYC).", "Our DFT code, r²SCAN DFPT Γ-point phonons, permittivity and Born charges with their ground state (10 atoms, 72 k-points, further k-points of its own for the field's response): 61 s on 4 vCPUs (Intel Xeon 6975P-C).", "Our DFT code, r²SCAN DFPT Γ-point phonons with their ground state (10 atoms, 250 k-points): 62 s on 4 vCPUs (Intel Xeon 6975P-C).", "pydefect, finite-size charge corrections, 13 runs: 2 to 4 s each on 4 vCPUs (AMD EPYC), summing to 39 s.", "Its runs, timed or not, include those on the perfect crystal, and any on an element, but not those behind its hull of competing phases."]}}